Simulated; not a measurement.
{"formula": "BaFe2Se3", "space_group": "Pmc2_1", "property": "relaxed structure and ground state", "method": {"name": "r²SCAN+D3", "program": "dft", "in_general": "The crystal is relaxed with density functional theory in a plane-wave PAW code, using r²SCAN+D3, with spin. That is r²SCAN, a meta-GGA functional, with the D3(BJ) correction for dispersion forces. DFT starts from a learned potential's guess (PET-MAD or PET-OMat) where that lies near the starting structure, and from the starting structure too where the guess goes far. A few collinear magnetic orders are tried wherever a moment survives, and the relaxation keeps the starting symmetry unless such an order lowers it. All this is at 0 K, for perfectly ordered crystals, without zero-point energy, spin–orbit coupling or a Hubbard U. D3 adds an attraction between pairs of atoms, whose strength goes by their elements and their numbers of neighbours. It is used with Becke–Johnson damping and without its three-body term. D4 has one, but its pair terms differ too, since they depend on charges and have other fitted numbers. In the binding between layers, chains or molecules, that difference outweighed the triples in about half of 38 crystals that we compared. For some elements the pairs' strength can change abruptly with the number of neighbours, which put steps of up to 75 meV per atom in the energies of their measured crystals as we scaled the cells. Such steps turned up with Cr, Mn, Fe, Co, Ni, Ge, Mo, Tc, Ru, Pd, In, Sn, W, Re, Tl and Pb, though seldom with some of them."}, "notes": ["The dispersion term of r²SCAN+D3 can change abruptly with an atom's number of neighbours. As we scaled measured crystals' cells, this put steps of up to 43 meV per atom in the energies of some with Fe. We didn't check this crystal or its elements' references for such a step. One could make its cell and energy wrong."], "values": {"volume_Å3_per_atom": 24.79, "density_g_per_cm3": 5.43, "formation_energy_eV_per_atom": -1.095, "band_gap_eV": 1.04, "least_direct_gap_eV": 1.06, "magnetic_order": "antiferromagnetic", "net_spin_moment_μB_per_formula_unit": 0.0, "largest_atomic_spin_moment_μB": 3.18}, "structure": {"cell": {"a": 5.37, "b": 9.152, "c": 12.106}, "sites": [["Ba", "2a", 0, 0.2236, 0], ["Ba", "2b", 0.5, 0.2706, 0.367], ["Fe", "4c", 0.2638, 0.1118, 0.6792], ["Fe", "4c", 0.2647, 0.3976, 0.6961], ["Se", "2a", 0, 0.061, 0.276], ["Se", "2a", 0, 0.2688, 0.566], ["Se", "2a", 0, 0.4842, 0.3299], ["Se", "2b", 0.5, 0.0103, 0.0397], ["Se", "2b", 0.5, 0.2391, 0.8263], ["Se", "2b", 0.5, 0.4235, 0.0946]], "relaxed_in": "r²SCAN+D3", "starting_structure": "a measured one from the Crystallography Open Database", "before_relaxation": {"space_group": "Pnma", "cell": {"a": 12, "b": 5.471, "c": 9.216}, "sites": [["Ba", "4c", 0.1841, 0.25, 0.0106], ["Fe", "8d", 0.0053, 0.0007, 0.3546], ["Se", "4c", 0.1273, 0.25, 0.5071], ["Se", "4c", 0.3569, 0.25, 0.7305], ["Se", "4c", 0.3981, 0.25, 0.3174]]}}, "measured": ["Measured at 300 K, in space group Pnma: a = 12.000 Å, b = 5.471 Å and c = 9.216 Å (Caron et al., Physical Review B, 2011; COD 1504313). The relaxed volume is 1.7% smaller. The relaxed crystal is less symmetric than the measured one: its cell's shape differs by strains of up to 1.4%, and its atoms are displaced by up to 0.17 Å."], "notes_on_the_results": {"notes": ["Relaxed BaFe₂Se₃: space group Pmc2_1, 24 atoms in the primitive cell, 24.79 Å³ per atom, 5.43 g/cm³", "The crystal began in space group Pnma with 24 atoms in the primitive cell, and lost some of that symmetry.", "Neighbours: Ba1 has 9 Se at 3.35 to 3.76 Å. Ba2 has 9 Se at 3.31 to 3.93 Å and 2 Fe at 3.89 Å [2 more Se at 4.51 to 4.62 Å]. Fe1 and Fe2 have 4 Se at 2.39 to 2.49 Å and 3 Fe at 2.53 to 2.84 Å [FeSe₄ tetrahedron, angles 98 to 117°]. Se1 and Se6 have 2 Fe at 2.41 to 2.43 Å (63 to 71° apart) and 4 Ba at 3.44 to 3.93 Å. Se2 has 4 Fe (2 at 2.43 and 2 at 2.44 Å) and 2 Ba at 3.61 Å. Se3 and Se4 have 2 Fe at 2.39 to 2.41 Å (64 to 72° apart) and 3 Ba at 3.31 to 3.38 Å. Se5 has 4 Fe (2 at 2.48 and 2 at 2.49 Å) and 2 Ba at 3.41 Å.", "Formation energy: −1.095 eV per atom, from bcc Ba (space group Im-3m), ferromagnetic bcc Fe (space group Im-3m) and trigonal Se (space group P3_121).", "Magnetism: antiferromagnetic, with no net moment. Spins are parallel out to 2.62 Å, and opposed in all of the Fe1–Fe1 pairs at 2.83 Å and in all of the Fe2–Fe2 pairs at 2.84 Å. The moments within atomic spheres, whose radii are about 0.4 of each atom's shortest bond and so grow with it, are Fe2 ±3.17, Fe1 ±3.18, Se5 ±0.16, Se4 ±0.13, Se6 ±0.13 μB.", "This is the lowest state found from 38 collinear starts. On the structure relaxed from parallel spins, rougher runs with fewer k-points give the states these energies in meV per Fe, by the share of Fe–Fe pairs that are opposed: this order (none at 2.49 Å, half at 2.66 Å, all at 5.36 Å and half at 6.35 Å), −122; none at 2.49 Å, half at 2.66 Å, all at 5.36 Å and all at 6.35 Å, −119; none at 2.49 Å, half at 2.66 Å, none at 5.36 Å and half at 6.35 Å, −27; half at 2.49 Å, none at 2.66 Å, all at 5.36 Å and none at 6.35 Å, −21; parallel, 0; all at 2.49 Å, none at 2.66 Å, none at 5.36 Å and all at 6.35 Å, +1.7. With each relaxed and with the full k-points, this state lies 180 meV per Fe below parallel spins. The list leaves out further states, from −9.7 up. In the list, the states at −27 and 0 are metals.", "Band gap (r²SCAN+D3): 1.04 eV, indirect. The least direct gap is 1.06 eV. That is in the zone of the magnetic cell, which is twice as large as the crystal's primitive cell and folds its bands."]}, "run_times": {"this_calculation": ["r²SCAN+D3 single point, 2 runs (24 atoms): 42 s (60 k-points, light settings) and 1.9 min (24 k-points, spin-polarised) on 4 vCPUs (Intel Xeon).", "r²SCAN+D3 single point, 45 runs (spin-polarised): from 16 s to 3.1 min (both of those: 24 atoms, 60 k-points, light settings) on 16 vCPUs, summing to 50 min.", "r²SCAN+D3 relaxation, 8 runs: from 25 s (24 atoms, 72 k-points, 6 steps) to 2.6 min (24 atoms, 36 k-points, spin-polarised, 7 steps) on 16 vCPUs (AMD EPYC), summing to 9.3 min.", "r²SCAN+D3 single point (24 atoms, 60 k-points, spin-polarised, light settings): 8.8 min on 16 vCPUs (AMD EPYC).", "r²SCAN+D3 single point with band energies, 3 runs (48 atoms, 36 k-points, spin-polarised): from 2.9 min (bands at 28 k-points) to 5.9 min (bands at 17 k-points) on 16 vCPUs, summing to 12 min.", "s-dftd3, D3 dispersion energies at several volumes (48 atoms): 1 s on 4 vCPUs (Intel Xeon).", "Together these used 22 vCPU-hours."]}}